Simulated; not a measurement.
{"material": "amorphous Ge₃₉Te₃₇Se₂₄", "family": "selector and phase-change alloys", "design": {"base": "Ge", "second": "Se", "second_percent": 24, "third": "Te", "third_percent": 37, "fourth": null, "fourth_percent": 0}, "nominal_atomic_percent": {"Ge": 39.0, "Se": 24.0, "Te": 37.0}, "method": "One cell of this glass, which learned potentials quenched from the melt and DFT then relaxed. One cell's values scatter about the glass's. The melts were cooled under a load, which was chosen to bring six trial glasses near their measured densities. So fast a quench leaves more disorder than a real glass has, and the composition may really crystallise or unmix. VASP then calculated the cells in r²SCAN+rVV10 at one k-point, without spin. A cell counts as relaxed if no force is over 0.15 eV/Å. A learned potential proposes how the ions follow a strain or a field, and directions in which it slides are pinned. That can leave one cell's modulus a fifth too high. The moduli are Voigt's averages, an upper bound. Neighbours are counted within 0.4 Å of the sum of their covalent radii but not across four-membered rings, and their means are over the atoms. The mean bond length averages each kind of bond's median. The formation energy is from the elements' crystals and molecules, whose runs had their own cutoff and k-meshes, with no correction. The electrons' responses are plain r²SCAN's. The spectrum is of independent electrons on a finer mesh, with the empty bands raised by HSE06's shift. Tauc's line is fitted where α is 100,000 to 400,000 per cm. The index is at 1550 nm, from that spectrum alone. The index leaves out the defects' absorption, below the Tauc gap or under 0.25 eV in r²SCAN. A nearly gapless cell's index can be a fifth from the others'.", "check_against_measurements": {"summary": "Against measurements on chalcogenide films and glasses, this method's mean error, and its root-mean-square error in a change, were: density 3% low and 4% (32 cases, and 1 with no value); Young's modulus 14% low and 20% (32 cases); index 7% high and 11% (18 cases); dielectric constant κ 4% high and 24% (8 cases, and 2 with no value); Tauc gap 22% low and 29% (27 cases). Over amorphous materials of all sorts, they were 1% high and 2% for 50 bond lengths, and 1% high and 13% for 53 coordination numbers. Between like materials the Tauc gap did no better than predicting no change. There were too few cases to judge dielectric constant κ. No formation energy or thermal conductivity was compared.", "properties": {"density": {"bar": "met", "least_change_taken_as_resolved": "10%"}, "Young's modulus": {"bar": "missed, with an error in a change of 20%, against a bar of 13% and 44% for predicting no change", "least_change_taken_as_resolved": "22%"}, "refractive index": {"bar": "missed, with an error in a change of 11%, against a bar of 3.5% and 22% for predicting no change", "least_change_taken_as_resolved": "13%"}, "mean bond length": {"bar": "missed, with an error in a change of 2.7% among films, against a bar of 2% and 22% for predicting no change", "least_change_taken_as_resolved": "4%"}, "mean coordination number": {"bar": "missed, with an error in a change of 13% (15% among films), against a bar of 10% and 69% for predicting no change", "least_change_taken_as_resolved": "17%"}}, "failed": {"Tauc gap, between like materials": "an error in a change of 29%, against a bar of 9% and 24% for predicting no change"}}, "atoms_in_the_cell": {"Ge": 39, "Se": 24, "Te": 37}, "density_g_per_cm3": 5.002, "youngs_modulus_gpa": 20.534, "mean_coordination": 2.72, "mean_bond_length_angstrom": 2.58, "formation_energy_ev_per_atom": -0.027, "static_dielectric_constant": 18.34, "refractive_index": 3.937, "tauc_gap_ev": 0.569, "bulk_modulus_gpa": 16.023, "shear_modulus_gpa": 7.981, "electronic_dielectric_constant": 12.346, "hse06_gap_between_levels_at_gamma_ev": 0.774, "failures": [], "structure_from_the_learned_potential": {"cubic_cell_side_angstrom": 14.538, "positions_angstrom": {"Ge": [[4.891, 8.748, 9.46], [1.312, 12.867, 9.343], [2.948, 1.523, 9.375], [2.701, 14.351, 5.154], [4.554, 6.762, 6.136], [4.592, 3.482, 9.684], [11.034, 9.0, 8.667], [4.317, 6.535, 11.645], [8.994, 10.995, 4.794], [9.84, 12.326, 10.193], [12.579, 12.035, 14.443], [9.584, 13.474, 14.127], [14.364, 6.373, 3.792], [7.046, 4.055, 8.63], [1.4, 11.918, 1.635], [1.09, 6.522, 6.867], [10.655, 5.007, 3.454], [12.148, 8.108, 12.384], [4.12, 9.891, 13.372], [1.032, 2.903, 1.438], [2.837, 3.541, 13.0], [13.81, 14.133, 3.431], [6.827, 12.111, 12.366], [5.595, 12.67, 3.9], [13.234, 5.188, 0.468], [12.668, 5.613, 9.106], [10.223, 2.798, 0.005], [7.046, 8.272, 4.74], [7.398, 11.221, 1.27], [12.892, 10.457, 9.399], [7.213, 3.684, 2.162], [6.757, 4.699, 12.63], [3.698, 12.53, 10.273], [6.023, 14.272, 7.16], [8.989, 6.174, 13.964], [0.788, 9.394, 13.603], [5.551, 1.932, 3.953], [9.286, 1.666, 9.129], [11.77, 5.836, 6.753]], "Se": [[8.595, 3.465, 10.534], [7.859, 2.064, 7.303], [3.198, 8.704, 11.32], [7.377, 10.071, 6.286], [5.143, 11.037, 2.274], [14.117, 3.035, 14.109], [2.954, 5.014, 6.437], [5.04, 2.679, 11.954], [2.992, 5.258, 10.166], [8.304, 14.1, 9.952], [10.085, 4.491, 5.745], [9.563, 11.646, 12.491], [5.024, 4.04, 2.955], [7.949, 2.053, 3.71], [0.067, 7.028, 9.056], [12.842, 10.297, 11.759], [4.898, 14.535, 9.5], [4.627, 0.04, 2.779], [9.056, 10.287, 9.127], [10.977, 4.775, 13.404], [2.806, 8.822, 0.455], [10.658, 12.438, 1.411], [3.537, 8.482, 7.539], [11.217, 8.174, 6.421]], "Te": [[13.944, 4.652, 5.811], [11.544, 11.375, 5.396], [10.734, 6.958, 10.379], [12.032, 7.196, 3.038], [7.089, 6.135, 6.36], [11.402, 2.755, 2.381], [13.128, 3.255, 10.157], [0.782, 12.237, 4.339], [10.971, 0.826, 12.994], [14.277, 14.085, 11.133], [12.108, 12.921, 9.116], [7.517, 2.696, 14.301], [3.182, 1.862, 0.537], [1.465, 5.49, 1.973], [11.777, 1.868, 8.234], [4.255, 12.258, 6.086], [2.143, 0.905, 11.829], [11.604, 14.135, 4.896], [13.902, 10.06, 1.318], [4.535, 1.916, 6.302], [14.194, 13.996, 0.856], [4.598, 8.05, 3.878], [8.117, 13.316, 4.057], [4.725, 5.827, 14.098], [0.689, 10.534, 8.314], [6.696, 9.582, 13.587], [1.267, 0.322, 7.594], [14.33, 6.79, 12.947], [8.477, 5.943, 2.197], [5.818, 11.143, 9.472], [8.839, 9.099, 3.005], [0.436, 1.917, 3.834], [6.578, 6.937, 10.393], [10.333, 8.484, 14.203], [0.874, 8.4, 5.015], [3.588, 12.432, 12.945], [7.056, 13.756, 0.077]]}}, "structure_relaxed_by_dft": {"cubic_cell_side_angstrom": 14.639, "positions_angstrom": {"Ge": [[5.127, 8.847, 9.524], [1.197, 13.028, 9.396], [2.888, 1.441, 9.306], [2.763, 14.426, 5.136], [4.777, 6.898, 6.135], [4.404, 3.567, 9.448], [11.008, 8.855, 8.882], [4.067, 6.607, 11.555], [9.258, 11.282, 4.593], [9.777, 12.297, 10.34], [12.683, 12.26, 14.44], [9.63, 13.561, 14.128], [14.568, 6.364, 4.13], [7.108, 4.009, 8.561], [1.418, 11.948, 1.528], [1.576, 6.643, 7.294], [10.875, 5.004, 3.733], [12.185, 7.995, 12.554], [4.083, 9.977, 13.334], [1.223, 3.033, 1.452], [2.587, 3.475, 12.836], [14.133, 14.379, 3.336], [6.767, 12.115, 12.407], [5.616, 12.796, 3.821], [13.143, 5.141, 0.692], [12.695, 5.698, 9.409], [10.218, 2.581, 0.482], [7.216, 8.619, 4.817], [7.388, 11.38, 1.209], [12.946, 10.239, 9.553], [7.144, 3.83, 2.061], [6.286, 4.58, 12.609], [3.656, 12.303, 10.037], [6.064, 14.159, 7.241], [9.157, 6.083, 14.162], [0.698, 9.377, 13.58], [5.615, 1.973, 3.947], [9.315, 1.634, 9.307], [11.987, 5.764, 7.035]], "Se": [[8.507, 3.467, 10.589], [7.984, 1.977, 7.382], [3.196, 8.871, 11.216], [7.686, 10.524, 6.201], [5.103, 11.202, 2.16], [14.26, 3.101, 14.359], [3.392, 5.031, 6.252], [4.848, 2.686, 11.765], [2.728, 5.288, 10.09], [8.307, 14.162, 10.101], [10.291, 4.446, 5.984], [9.526, 11.633, 12.629], [5.012, 4.112, 3.071], [7.975, 2.195, 3.576], [14.298, 7.345, 9.461], [12.753, 10.223, 11.941], [4.798, 14.496, 9.5], [4.628, 0.117, 2.748], [9.022, 10.188, 9.363], [11.071, 4.544, 13.774], [2.761, 9.013, 0.378], [10.749, 12.572, 1.343], [3.738, 8.592, 7.599], [11.339, 8.054, 6.627]], "Te": [[14.254, 4.706, 6.153], [11.729, 11.805, 5.276], [10.629, 6.834, 10.683], [12.228, 7.223, 3.402], [7.326, 6.568, 6.516], [12.109, 3.004, 2.786], [13.237, 3.304, 10.324], [0.802, 12.342, 4.255], [11.002, 0.85, 13.132], [14.117, 14.149, 11.095], [12.047, 12.758, 9.265], [7.316, 2.813, 14.313], [3.294, 2.023, 0.355], [1.504, 5.564, 2.196], [11.8, 1.954, 8.442], [4.324, 12.242, 6.035], [1.962, 0.841, 11.74], [11.823, 14.537, 4.648], [13.933, 10.192, 1.181], [4.682, 1.743, 6.317], [14.441, 14.177, 0.746], [4.766, 8.318, 3.953], [8.154, 13.447, 3.697], [4.31, 5.827, 14.009], [0.494, 10.723, 8.269], [6.646, 9.614, 13.7], [1.201, 0.395, 7.524], [14.375, 6.742, 13.209], [8.71, 5.906, 2.298], [6.154, 11.201, 9.408], [9.004, 9.231, 2.979], [0.881, 1.948, 3.854], [6.506, 6.818, 10.576], [10.555, 8.388, 14.503], [1.139, 8.391, 5.089], [3.651, 12.504, 12.812], [7.072, 13.892, 14.577]]}}, "run_times": ["melt and quench on a learned NEP in LAMMPS, and an anneal on PET-MAD-S 1.6, 6 runs (100 atoms): 1,294 to 1,325 s each on 4 vCPUs (AMD EPYC).", "r²SCAN+rVV10 relaxation in VASP, 6 runs (100 atoms): 561 to 1,905 s each on 16 vCPUs (AMD EPYC, Intel Xeon).", "r²SCAN response to a field in VASP, 4 runs (100 atoms): 2,480 to 3,074 s each on 16 vCPUs (AMD EPYC).", "r²SCAN+rVV10 force constants in VASP, 4 runs (100 atoms): 388 to 920 s each on 16 vCPUs (AMD EPYC, Intel Xeon).", "r²SCAN+rVV10 elastic constants in VASP, 6 runs (100 atoms): 631 to 1,219 s each on 16 vCPUs (AMD EPYC, Intel Xeon).", "HSE06 levels in VASP, 4 runs (100 atoms): 217 to 705 s each on 16 vCPUs (AMD EPYC).", "r²SCAN optical spectrum in VASP, 4 runs (100 atoms): 627 to 750 s each on 16 vCPUs (AMD EPYC, Intel Xeon)."]}